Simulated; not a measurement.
{"formula": "PrRhO3", "space_group": "Pnma", "property": "electric field gradients and quadrupole couplings", "method": {"name": "r²SCAN", "program": "our DFT code", "known_error": "In our tests on 74 crystals, 83 quadrupole couplings of various elements lay typically 10% from the measured ones, and within 25% four times in five, though small ones can be far off."}, "notes": ["The gradients are for atoms at rest. Vzz is the tensor's principal value of largest size. A coupling is the size of eQVzz/h, for the isotope's tabulated quadrupole moment Q (Stone, IAEA, INDC(NDS)-0833, 2021). A site's number counts its element's sites in the structure's order.", "Any hyperfine field from the 4f moments of Pr is left out.", "The remaining notes are on the crystal's structure and ground state.", "Pr is calculated as trivalent, with its 4f electrons held in the core, so their moment and levels are left out. Its PAW file is pslibrary's, regenerated with an added f projector that was set by agreement with VASP.", "Pr's filled 4f level can really lie above the anions' bands, and narrow the gap greatly."], "caution": "The crystal's structure or ground state is in some doubt; see the notes after the results.", "structure": {"cell": {"a": 5.819, "b": 7.847, "c": 5.418}, "sites": [["Pr", "4c", 0.072, 0.25, 0.4781], ["Rh", "4a", 0, 0, 0], ["O", "4c", 0.4709, 0.25, 0.6026], ["O", "8d", 0.1984, 0.5506, 0.6895]], "relaxed_in": "r²SCAN", "starting_structure": "a measured one from the Crystallography Open Database"}, "values": {"sites": {"Pr": {"Vzz_1e21_V_per_m2": null}, "Rh": {"Vzz_1e21_V_per_m2": -2.79, "asymmetry": 0.68}, "O1": {"Vzz_1e21_V_per_m2": 11.0, "asymmetry": 0.46, "Vzz_axis": "along b", "isotope": "17O", "quadrupole_coupling_size_MHz": 6.81, "highest_NQR_line_MHz": 1.97}, "O2": {"Vzz_1e21_V_per_m2": 11.4, "asymmetry": 0.25, "Vzz_axis": "at 16° to its shortest bond (to Rh)", "isotope": "17O", "quadrupole_coupling_size_MHz": 7.09, "highest_NQR_line_MHz": 2.1}}}, "ground_state": {"method": "r²SCAN", "program": "our DFT code", "energy_above_hull_meV_per_atom": 0, "magnetic_order_without_4f_moments": "none"}, "notes_on_the_results": {"notes": ["In 10²¹ V/m², Vzz comes out as −9.48 (asymmetry 0.09) at Pr. That isn't given as a value, since the 4f electrons are frozen as a round shell, which leaves out their own gradient.", "By Löwdin's projections, O1's p orbital along the axis of Vzz holds 1.49 electrons, and the two across it 1.73 each on average; O2's p orbital along the axis of Vzz holds 1.49 electrons, and the two across it 1.74 each on average. These counts move charge from anions to cations, so they compare only between sites with like neighbours, and to about 0.03 electron. In our tests such counts followed large changes of a gradient, but not always those of about 10%.", "The remaining notes are on the crystal's structure and ground state.", "In our tests on compounds of Rh, Ir, Pd, Pt or Au with oxygen or a halogen, so narrow a gap in r²SCAN was typically 45 to 65% narrower than HSE06's, which may itself be too wide."]}, "run_times": {"this_property": ["Our DFT code, r²SCAN single point with electric field gradients (20 atoms, 160 k-points): 20 s on 4 vCPUs (AMD EPYC).", "Our DFT code, r²SCAN single point (20 atoms, 160 k-points): 34 s on 4 vCPUs (AMD EPYC).", "Together these used 3.6 vCPU-minutes."]}}